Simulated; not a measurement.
{"formula": "MnGeN2", "space_group": "Pna2_1", "property": "lattice thermal conductivity", "of": {"temperature_K": 300}, "method": {"name": "the phonons' Boltzmann equation with three-phonon, four-phonon and isotope scattering but none by spins, and wave-like tunnelling between branches, on forces from r²SCAN", "program": "The DFT code, phono3py 4.13 and FourPhonon 1.3, with our own scripts for the force constants", "known_error": "In our test of r²SCAN near 300 K on 44 crystals that are bonded in three dimensions, it lay typically 13% above single crystals' measured values and 50% above polycrystals', and one in ten was off by a factor of 2. None of those was a metal or a magnet, or held hydrogen."}, "notes": ["The crystal is taken as perfectly ordered, and any mixing of its elements on one kind of site, as in a solid solution, would usually lower the conductivity, and greatly if their masses differ widely.", "The conductivity is a mean over directions, for the perfect lattice as it is at 0 K, whether or not that survives to this temperature.", "The force constants were fitted to the forces in 86 randomly displaced supercells, with Born charges found by perturbation theory with PBEsol+U, on the crystal as relaxed in that, with a U of 3.9 eV on Mn.", "The forces are those of the antiferromagnetic state that was calculated, at 0 K. Heat that the spins carry is left out, and so is their scattering of phonons. That scattering would lower the lattice's part, above all where the spins are disordered. In our test at 300 K, MnF₂, MnO and MnTe, and NiO and Fe₂O₃ with a U, came out at 0.7 to 1.4 times their measured conductivities, but Cr₂O₃ at 3.4 times.", "The strongest bonds set the cubic forces' share, which says little of a loosely held atom.", "The carriers' medians are weighted by the heat that each mode carries, and that of the free path needn't be the product of the other two. These medians follow whichever modes still carry the heat, so more scattering can raise them.", "Branches are counted from the lowest at each wavevector.", "The phonons' mesh has 441 wavevectors, and a listed mode's share of the heat is that of all its equivalent wavevectors together. The modes nearest Γ also stand for the longer waves that the mesh misses, so their shares, and those of the lowest frequencies, depend on the mesh.", "The grains' walls are taken to scatter every phonon. The values by axis within one grain have the bulk crystal's tunnelling.", "The heat capacity and the diffusivity too are the vibrations' alone.", "Wavevectors q are in the reciprocal axes of the conventional cell.", "The remaining notes are on the crystal's structure and ground state.", "A real form can lie above another if it is made at high pressure or temperature. DFT can also misrank two forms, as r²SCAN puts rutile above anatase, and hcp Co above bcc.", "r²SCAN can choose the wrong magnetic order, or give one to a crystal that really has none."], "caution": "The crystal's structure or ground state is in some doubt; see the notes after the results.", "structure": {"cell": {"a": 5.451, "b": 6.61, "c": 5.256}, "sites": [["Mn", "4a", 0.0781, 0.125, 0], ["Ge", "4a", 0.0722, 0.625, 0.0008], ["N", "4a", 0.0625, 0.6048, 0.355], ["N", "4a", 0.1018, 0.1459, 0.3978]], "relaxed_in": "r²SCAN", "starting_structure": "a calculated one from the Materials Project"}, "values": {"conductivity_W_per_m_K": 42, "conductivity_by_axis_W_per_m_K": {"a": 44, "b": 38, "c": 46}, "isotopically_pure_conductivity_W_per_m_K": 44, "conductivity_in_100_nm_grains_W_per_m_K": 14, "conductivity_by_axis_within_one_100_nm_grain_W_per_m_K": {"a": 14, "b": 13, "c": 16}, "frequency_below_which_heat_is_carried_in_100_nm_grains_cm-1": {"50%": 104, "90%": 224}, "percent_of_heat_by_the_lowest_three_branches_in_100_nm_grains": 63, "lattice_thermal_diffusivity_mm2_per_s": 17, "isochoric_heat_capacity_MJ_per_m3_K": 2.53, "heat_carriers": {"median_free_path_nm": 230, "median_speed_km_per_s": 3.4, "median_lifetime_ps": 66, "percent_of_heat_capacity_that_carries_half_the_heat": 0.96}, "frequency_below_which_heat_is_carried_cm-1": {"50%": 75, "90%": 154}, "percent_of_heat_by_frequency_cm-1": {"0 to 50": 20, "50 to 75": 26, "75 to 100": 28, "100 to 125": 14, "125 to 150": 2, "150 to 175": 2, "175 to 200": 2, "200 to 225": 3, "over 225": 4}, "percent_of_heat_by_branch": {"1": 30, "2": 29, "3": 26, "4": 3, "5": 1, "6": 0, "7 to 48": 11}, "modes_that_carry_the_most_heat": [{"branch": 3, "at": "q = (1/7, 0, 1/9)", "equivalent_wavevectors": 4, "frequency_cm-1": 75, "speed_km_per_s": 6.5, "lifetime_ps": 94, "percent_of_heat": 3.2}, {"branch": 3, "at": "q = (1/7, 1/7, 1/9)", "equivalent_wavevectors": 8, "frequency_cm-1": 91, "speed_km_per_s": 6.4, "lifetime_ps": 56, "percent_of_heat": 3.1}, {"branch": 3, "at": "q = (0, 1/7, 0)", "equivalent_wavevectors": 2, "frequency_cm-1": 51, "speed_km_per_s": 7.0, "lifetime_ps": 150, "percent_of_heat": 3.0}, {"branch": 3, "at": "q = (0, 0, 1/9)", "equivalent_wavevectors": 2, "frequency_cm-1": 54, "speed_km_per_s": 7.6, "lifetime_ps": 130, "percent_of_heat": 2.9}, {"branch": 3, "at": "q = (1/7, 0, 0)", "equivalent_wavevectors": 2, "frequency_cm-1": 60, "speed_km_per_s": 6.7, "lifetime_ps": 120, "percent_of_heat": 2.8}, {"branch": 3, "at": "q = (0, 1/7, 1/9)", "equivalent_wavevectors": 4, "frequency_cm-1": 71, "speed_km_per_s": 6.8, "lifetime_ps": 80, "percent_of_heat": 2.6}, {"branch": 3, "at": "q = (1/7, 1/7, 0)", "equivalent_wavevectors": 4, "frequency_cm-1": 78, "speed_km_per_s": 6.6, "lifetime_ps": 74, "percent_of_heat": 2.5}, {"branch": 1, "at": "q = (1/7, 1/7, 1/9)", "equivalent_wavevectors": 8, "frequency_cm-1": 48, "speed_km_per_s": 3.5, "lifetime_ps": 140, "percent_of_heat": 2.3}], "heat_capacity_weighted_anharmonic_linewidth_percent_of_frequency": 0.69, "cubic_forces_at_classical_thermal_displacements_percent_of_harmonic": 15, "four_phonon_percent_of_heat_carrying_phonons_scattering": 6, "tunnelling_percent_of_conductivity": 0}, "ground_state": {"method": "r²SCAN", "program": "dft", "energy_above_hull_meV_per_atom": 7, "magnetic_order": "antiferromagnetic"}, "notes_on_the_results": {"notes": ["The conductivity would be 6% higher without four-phonon scattering, and 1% lower in the relaxation-time approximation.", "Our own correction for the longest sound waves, which phono3py's mesh samples poorly, gives 15% of the conductivity.", "By the fitted force constants, the lowest optical mode at Γ is 122 cm⁻¹, moving the atoms mostly along b, with 58% of its kinetic energy on Mn, 27% on Ge and 14% on N; and the lowest mode of the waves that double the cell, at q = (0, 1/2, 0), is 85 cm⁻¹, with 46% of its kinetic energy on Ge, 39% on Mn and 15% on N.", "A separate calculation of its harmonic spectrum, by frozen waves, found no imaginary mode at its own wavevectors.", "The remaining notes are on the crystal's structure and ground state.", "The crystal lies 7 meV per atom above another structure of this formula, one from our own calculations in space group I-42d.", "Without a U, the gap in r²SCAN of a compound with moments on an open d shell can be several times too narrow."]}, "run_times": {"this_property": ["Drawing of randomly displaced supercells: 3 s on 4 vCPUs (AMD EPYC).", "r²SCAN single point, 90 runs (spin-polarised): from 12 s (48 atoms, 12 k-points) to 89 s (80 atoms, 18 k-points) on 16 vCPUs, summing to 54 min.", "PBEsol+U single point (16 atoms, 54 k-points, spin-polarised): 19 s on 4 vCPUs (AMD EPYC).", "PBEsol+U single point (16 atoms, 200 k-points, spin-polarised): 18 s on 16 vCPUs (AMD EPYC).", "PBEsol+U relaxation (16 atoms, 54 k-points, spin-polarised, 5 steps): 14 s on 16 vCPUs (AMD EPYC).", "PBEsol+U single point with band energies, 2 runs (16 atoms, 200 k-points, spin-polarised): 26 s (bands at 87 k-points) and 28 s (bands at 10 k-points) on 16 vCPUs (AMD EPYC).", "PBEsol+U DFPT permittivity and Born charges with their ground state (16 atoms, 72 k-points, 576-point k-mesh for the field's response in a reduced basis, spin-polarised): 11 min on 32 vCPUs (AMD EPYC).", "phono3py and FourPhonon, phonon Boltzmann transport with three-phonon scattering and randomly sampled four-phonon processes, after a fit of force constants to given forces (16 atoms, 441 three-phonon q-points): 2.9 min on 16 vCPUs (AMD EPYC).", "Together these used 21 vCPU-hours."]}}